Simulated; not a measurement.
{"formula": "Cs6GaAs3", "space_group": "P2_1/m", "property": "relaxed structure and formation energy", "method": {"name": "r²SCAN+rVV10", "program": "dft"}, "notes": ["A learned potential took the relaxation's first steps, and DFT finished it. No distortion of lower symmetry was looked for, except any that an order of spins or orbitals brings, so the crystal may be unstable against one.", "The hull is built from a list of measured and predicted phases of these elements, in the same method. Most of those were relaxed by a learned potential and then loosely by DFT, which in a few left the potential's cell as it was.", "A label such as Cs1 counts that element's sites, in the structure's order.", "The formation energy is relative to bcc Cs, α-Ga and grey As.", "Our list of phases has no other structure of this formula, so none was compared.", "The gap in r²SCAN+rVV10 is typically 20 to 30% too narrow, by our tests."], "values": {"formation_energy_eV_per_atom": -0.619, "energy_above_hull_meV_per_atom": 0, "cohesive_energy_eV_per_atom": 2.31, "band_gap_eV": 1.15, "gap_is_direct": false, "least_direct_gap_eV": 1.22, "density_g_per_cm3": 4.85, "volume_Å3_per_atom": 37.35, "magnetic_order": "none", "dimensions_of_bonding": 3, "is_polar": false, "nearest_neighbours_Å": {"Ga–As": 2.42, "Cs–As": 3.6, "Cs–Cs": 3.61}, "neighbours": {"Cs1 and Cs2": "6 Cs at 3.61 to 4.40 Å, 6 As at 3.77 to 4.08 Å and 3 Ga at 3.99 to 4.40 Å [distorted CsAs₆ trigonal prism]", "Cs3": "4 As (1 at 3.60, 2 at 3.67 and 1 at 3.80 Å) and 6 Cs at 3.75 to 4.08 Å", "Cs4": "7 Cs at 3.70 to 4.15 Å, 2 Ga at 3.75 Å and 5 As (1 at 3.76, 2 at 3.85 and 2 at 3.89 Å)", "Cs5": "5 As (1 at 3.69, 3 at 3.71 and 1 at 4.06 Å) and 6 Cs at 3.70 to 4.01 Å [distorted CsAs₅ trigonal bipyramid]", "Cs6": "4 As (2 at 3.63, 1 at 3.70 and 1 at 4.05 Å) and 7 Cs at 3.75 to 4.15 Å", "Ga": "3 As (1 at 2.42, 1 at 2.44 and 1 at 2.48 Å) and 6 Cs (2 at 3.75, 2 at 3.99 and 2 at 4.03 Å) [GaAs₃ trigonal plane]", "As1, As2 and As3": "1 Ga at 2.42 to 2.48 Å and 10 Cs at 3.60 to 4.08 Å"}, "lowest_mixture_of_other_formulas": [{"formula": "Cs3GaAs2", "space_group": "P2_1/c", "share_of_atoms": 0.6, "formation_energy_eV_per_atom": -0.654, "structure_is_from": "the Materials Project"}, {"formula": "Cs3As", "space_group": "P6_3cm", "share_of_atoms": 0.4, "formation_energy_eV_per_atom": -0.464, "structure_is_from": "the Materials Project"}], "energy_above_that_mixture_meV_per_atom": -40}, "structure": {"cell": {"a": 10.245, "b": 6.219, "c": 11.958, "beta": 101.34}, "sites": [["Cs", "2e", 0.0422, 0.25, 0.0785], ["Cs", "2e", 0.0557, 0.25, 0.4484], ["Cs", "2e", 0.3689, 0.25, 0.982], ["Cs", "2e", 0.3822, 0.25, 0.3224], ["Cs", "2e", 0.4035, 0.25, 0.6349], ["Cs", "2e", 0.7466, 0.25, 0.2196], ["Ga", "2e", 0.8267, 0.25, 0.7219], ["As", "2e", 0.068, 0.25, 0.7677], ["As", "2e", 0.6945, 0.25, 0.8746], ["As", "2e", 0.7145, 0.25, 0.5225]], "relaxed_in": "r²SCAN+rVV10", "before_relaxation": {"source": "a calculated one from the Open Quantum Materials Database", "space_group": "P2_1/m", "cell": {"a": 10.658, "b": 6.33, "c": 12.294, "beta": 101.6}, "sites": [["Cs", "2e", 0.0388, 0.25, 0.0778], ["Cs", "2e", 0.0639, 0.25, 0.457], ["Cs", "2e", 0.361, 0.25, 0.9794], ["Cs", "2e", 0.3757, 0.25, 0.3196], ["Cs", "2e", 0.4164, 0.25, 0.6329], ["Cs", "2e", 0.7586, 0.25, 0.2289], ["Ga", "2e", 0.8251, 0.25, 0.7213], ["As", "2e", 0.0611, 0.25, 0.7682], ["As", "2e", 0.6955, 0.25, 0.8722], ["As", "2e", 0.7163, 0.25, 0.5223]]}}, "notes_on_the_results": {"notes": ["The relaxed crystal is itself among the listed phases, one built by analogy with a form of Cs₆InAs₃.", "No moments survive from a start with parallel spins.", "The band gap is indirect, from the zone-boundary point k = (0.5, 0, 0) to Γ. The least direct gap lies at Γ. Here k is in the reciprocal axes of the conventional cell."], "on_the_method": {"known_error": "On compounds with a large volume per atom in our tests, it missed measured formation enthalpies by 0.06 eV per atom and volumes by 1.7% on average. Its competing phases and elements may have used any of our builds. Put on one zero, their energies agreed within 0.13 meV per atom in nine of ten, but about one magnetic run in fifty ended in another state."}}, "run_times": {"relaxation_and_ground_state": ["The learned potential PET-MAD, first guess at the structure, which DFT may not use (20 atoms): 11 s on 4 vCPUs (AMD EPYC).", "r²SCAN+rVV10 single point (20 atoms, 18 k-points, spin-polarised): 20 s on 16 vCPUs (Intel Xeon).", "r²SCAN+rVV10 relaxation, 2 runs (20 atoms): 19 s (60 k-points, 2 steps) and 36 s (18 k-points, 7 steps) on 16 vCPUs (Intel Xeon).", "r²SCAN+rVV10 single point with band energies, 2 runs (20 atoms, 18 k-points): 20 s (bands at 21 k-points) and 27 s (bands at 46 k-points) on 16 vCPUs (Intel Xeon).", "Together these used 33 vCPU-minutes."]}}